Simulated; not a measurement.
{"step": "CH3CH* → CH3* + CH*", "face": "HfSi(210)", "about": "Part of a network of reactions for the thermal atomic layer deposition of HfSi on itself. The slab was cut from the crystal at rev-vdW-DF2's lattice (a = 6.878, b = 3.778, c = 5.234 Å), and is 6.0 Å thick, with its lowest 42% of atoms held and Si outermost. In rev-vdW-DF2 it had the lowest surface energy of 39 endings of 9 low-index faces that aren't polar, each in its smallest cell, at chemical potentials midway between those of the film's equilibria with its two neighbouring solids. In rev-vdW-DF2's tests of this slab with Cl, CO and an adatom, a finer k-mesh than the energies' moved an energy of adsorption by up to 0.004 eV (0.2%), a wider cell (where the site was the same) by 0.009 eV (0.5%), and more held layers by 0.07 eV (4.1%), where the percentages are of those energies' mean size.", "method": "Plane-wave PAW DFT in our DFT code. rev-vdW-DF2 made the structures and vibrations, from starts that learned potentials proposed, and r²SCAN+rVV10, optB88-vdW and RPBE are single points on those structures. optB88-vdW is close kin to rev-vdW-DF2, so their agreement shows little, and RPBE has no dispersion, so it binds large fragments too weakly. A star marks what is adsorbed. Each fragment is alone in its cell on a clean face, where a film that grows is crowded and rough. Energies are electronic, with no zero-point energy unless they say so. The slab is Hf24Si24, with its lowest 20 atoms held, in a cell of 1.07 nm² by 22.5 Å, with a dipole correction. Its k-mesh is 2×2 shifted for structures and 3×3 for energies, which are extrapolated from a Gaussian smearing of 0.2 eV. Each energy had a search for lower electronic states. rev-vdW-DF2's also tested for a magnet, and the other methods have spin only where it found one. Wavenumbers are with the slab held still, so by the reduced mass the stretch of a bond to one of its atoms is too low, by up to about half where that atom is much the lighter. Reactants and products are each at their lowest found, and apart, from runs that aren't among those timed here. Atoms count as bonded within 1.22 times the sum of their covalent radii plus 0.1 Å, and hollows of different stacking aren't told apart.", "search": "The learned potential PET-MAD began 18 scans and 40 guesses with the bonds half made, and refined the lowest, which it also tried at 24 other places. Another learned potential climbed from 32 copies of the lowest tops. DFT tried 3 of the lowest paths, and a lower one may exist. Moves between sites and conformers are taken to be faster than the step. One calculator jumped between all these structures, which is the likely cause of any warning on its trajectory's energy.", "known_errors": ["Against 15 barriers of small molecules on Ru, Rh, Ir and NiAl, derived from measurements (three are those of functionals that match molecular beams, one of them RPBE), the mean absolute error was 0.41 eV (46% of the mean size) in rev-vdW-DF2, 0.50 (55%) in r²SCAN+rVV10, 0.35 (39%) in optB88-vdW and 0.16 (18%) in RPBE. On average rev-vdW-DF2 put the 7 from the gas 0.56 eV (77%) too low, the 5 splittings on the surface 0.29 eV (31%) too low and the 3 recombinations 0.28 eV (22%) too high. In rev-vdW-DF2, 29 differences between them of over 0.2 eV (0.87 on average) were 58% off, and 86% had the right sign. So rev-vdW-DF2 missed our pass mark (0.2 eV and 25%, with differences under 50% off and 85% right in sign). RPBE met it. Trends between faces are barely tested. No measured case had a halogen, a precursor or a large ligand, or was on Mo or a silicide.", "A random 162 steps were searched again on PET-MAD alone, about three times as hard and from another seed. In rev-vdW-DF2 its top was over 0.1 eV lower (about 14% of a typical barrier) in 24, and that much higher in 11. Only 10 of the lower ones were converged saddles that lead to the products, and those were at most 0.5 eV lower.", "As a test of the program alone, VASP made r²SCAN+rVV10 single points on the same structures for 1099 steps of smaller fragments without spin. Its barriers differed from our DFT code's by a mean 0.004 eV (0.6% of their mean size), and by at most 0.03."], "outcome": "The top is a saddle that was converged on DFT's forces, with a negative curvature along its mode. DFT relaxations from its two sides gave the structures before and after it. Those could stop at 0.05 eV/Å, so either may be a shelf and no true minimum.", "top_above_the_reactants_eV": {"rev-vdW-DF2": 1.55, "r²SCAN+rVV10": 1.64, "optB88-vdW": 1.48, "RPBE": 1.5, "range": "0.16 eV, 10% of their mean size (0.16 eV without RPBE)"}, "reaction_energy_eV": {"rev-vdW-DF2": 0.56, "r²SCAN+rVV10": 0.54, "optB88-vdW": 0.55, "RPBE": 0.64, "range": "0.10 eV, 17% of their mean size (0.02 eV without RPBE)", "signs": "agree"}, "rates": {"about": "By transition-state theory, at kT/h over the highest in free energy of the top and the two sides, with no tunnelling, diffusion or count of equivalent paths. Where two fragments meet, a constant is per site, and is to be multiplied by both coverages. The adsorbate's atoms vibrate harmonically on a rigid slab, with imaginary modes and those under 50 cm⁻¹ raised to that, which understates the entropy of what is loosely bound.", "°C": [200, 300, 400], "forward": {"rev-vdW-DF2_zero_point_change_to_the_top_eV": -0.13, "rev-vdW-DF2_prefactor_over_the_top_at_300_°C_per_s": "3.9e+13", "log10_rate_constant_per_s": {"rev-vdW-DF2": [-1.7, 1.1, 3.1], "r²SCAN+rVV10": [-2.7, 0.3, 2.4], "optB88-vdW": [-1.0, 1.6, 3.5], "RPBE": [-1.2, 1.5, 3.4], "range": [1.7, 1.3, 1.1], "range_without_RPBE": [1.7, 1.3, 1.1]}}, "backward": {"rev-vdW-DF2_zero_point_change_to_the_top_eV": -0.02, "rev-vdW-DF2_prefactor_over_the_top_at_300_°C_per_s": "3.3e+13", "log10_rate_constant_per_s": {"rev-vdW-DF2": [3.2, 5.1, 6.4], "r²SCAN+rVV10": [2.0, 4.1, 5.5], "optB88-vdW": [3.7, 5.5, 6.7], "RPBE": [4.5, 6.1, 7.3], "range": [2.5, 2.0, 1.8], "range_without_RPBE": [1.7, 1.4, 1.2]}}}, "in_rev-vdW-DF2": {"apart": {"CH3CH*": "C to 2 Hf and 1 Si; H to 1 Hf (×2); C to 1 Hf", "CH3*": "C to 2 Hf and 1 Si; H to 1 Hf (×2)", "CH*": "C to 2 Hf and 1 Si"}, "along_the_path": {"before": {"eV_against_the_top_on_the_structures_mesh": -1.53, "parting_C1–C3_Å": 1.52, "bonded": "C to 2 Hf and 1 Si; H to 1 Hf (×2); C to 1 Hf"}, "top": {"eV_against_the_top_on_the_structures_mesh": 0.0, "parting_C1–C3_Å": 2.32, "bonded": "C to 2 Hf and 1 Si; C to 1 Hf"}, "after": {"eV_against_the_top_on_the_structures_mesh": -0.5, "parting_C1–C3_Å": 3.04, "bonded": "C to 2 Hf and 1 Si; C to 1 Hf"}}, "at_the_top": {"bonds_to_the_slab_Å": {"C1–Si(s)": [1.87], "C1–Hf(s)": [2.22, 2.43], "C3–Hf(s)": [2.31]}, "own_bonds_Å": {"C1–H2": 1.09, "C3–H4": 1.09, "C3–H5": 1.1, "C3–H6": 1.12}, "bader_charge_e": -1.56, "bader_charges_e": {"C1": -1.31, "H2": 0.06, "C3": -0.36, "H4": 0.03, "H5": 0.03, "H6": -0.01}, "work_function_eV": {"clean": 4.4, "with_it": 4.26}, "d_band_centre_of_the_bonded_atoms_when_clean_eV": 1.42, "largest_move_of_a_slab_atom_Å": 0.24, "wavenumbers_cm-1": "399i 96 128 190 303 396 492 587 635 697 848 1085 1328 1383 2729 3012 3042 3090", "structure_Å": "C1 0.00 0.00 0.89; H2 0.36 -0.09 1.92; C3 -1.98 0.08 2.09; H4 -1.50 0.81 2.74; H5 -1.95 -0.94 2.51; H6 -3.05 0.38 1.96; Hf(s) 0.75 -1.20 -0.82; Hf(s) -2.16 0.14 -0.21; Si(s) 0.12 1.67 0.05"}}, "run_times": ["a search for a fragment's poses with the learned potential PET-MAD (54 atoms): 101 s on 16 vCPUs (AMD EPYC).", "a search for a step's saddles with the learned potential PET-MAD (54 atoms): 458 s on 16 vCPUs (AMD EPYC).", "rev-vdW-DF2 search for a saddle and its ends in our DFT code, with the learned potential PET-MAD choosing the steps, 2 runs (54 atoms): 410 to 464 s each on 16 vCPUs (AMD EPYC).", "rev-vdW-DF2 relaxation of a slab in our DFT code (48 atoms): 69 s on 16 vCPUs (Intel Xeon).", "rev-vdW-DF2 single point on a slab in our DFT code, with a search for lower electronic states, 3 runs (48 to 54 atoms): 25 to 248 s each on 16 vCPUs (AMD EPYC, Intel Xeon).", "r²SCAN+rVV10 single point on a slab in our DFT code, with a search for lower electronic states, 2 runs (48 to 54 atoms): 90 to 109 s each on 16 vCPUs (AMD EPYC).", "optB88-vdW single point on a slab in our DFT code, with a search for lower electronic states, 2 runs (48 to 54 atoms): 50 to 302 s each on 16 vCPUs (AMD EPYC, Intel Xeon).", "RPBE single point on a slab in our DFT code, with a search for lower electronic states, 2 runs (48 to 54 atoms): 24 to 26 s each on 16 vCPUs (AMD EPYC).", "searches for saddles and their ends with a learned potential, and not DFT (54 atoms): 22 s on one shared H100.", "rev-vdW-DF2 force constants of an adsorbate by finite differences in our DFT code (54 atoms): 396 s on 16 vCPUs (AMD EPYC)."]}